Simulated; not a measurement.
{"property": "adsorption energy", "adsorbate": "COF2", "adsorbate_name": "carbonyl fluoride", "adsorbate_formula": "CF2O", "surface": "bare Cu(111)", "series": ["Adsorption of fluorinating gases on bare Cu(111), changing the gas", "Adsorption of compounds of C on bare Cu(111), changing the ligands", "Adsorption of COF2 on the metals, nitrides and oxides that meet in selective deposition, changing the surface"], "definition": "The energy of the slab with one adsorbate, less those of the relaxed clean slab and the free adsorbate, so that a negative one means binding. It has no zero-point, thermal or spin–orbit term.", "method": "Plane-wave PAW DFT, with a dipole correction and Gaussian smearing of 0.2 eV, extrapolated to none. r²SCAN+rVV10 relaxed the slabs at a cutoff of 570 eV with a shifted 2×2 mesh, and their energies are single points with a shifted 4×4 mesh. rev-vdW-DF2 and vdW-DF2 each relaxed the lowest structure and its references again, with no search of its own (so a looser form may be lower in it) and with the slab scaled to its own lattice, at 510 eV (570 for vdW-DF2). The free adsorbate is in a box, at Γ with 0.01 eV of smearing. The DFT code's cutoffs are the middle of a smooth edge, and its single points have its search for lower electronic states. The slab's runs have no spin.", "slab": "The slab was cut from the bulk crystal, with 4 atomic layers. The lowest 2 are held at the bulk's places. Its cell has 64 Cu, and one adsorbate on one side, which is 1.14 per nm².", "search": "The learned potential PET-MAD with D3 and another learned potential proposed poses from 208 starts and 48 further moves. DFT took a few steps in 10 trials, and went on to relax 5. The search was for the whole molecule, and didn't look for its reactions, whose products may lie much lower. Starts were put in contact, so a barrier may lie between the gas and a structure here.", "known_errors": "Against 16 measured energies of NH₃ and small organic molecules on Cu, Ag, Au and Pt, r²SCAN+rVV10 failed our check. It missed them by 0.22 eV on average (31% of their mean), always binding too strongly, and changes between like cases by 0.22 eV (42%). The other methods' errors in the energies were 11% in rev-vdW-DF2, 34% in vdW-DF2 and 55% in RPBE (4 cases). None of those adsorbates had F. Against the RPA on its own structures, on Cu, Ru, Mo and TiN, r²SCAN+rVV10 bound molecules more strongly by 0.42 eV on average (44%, in 38 cases), and atoms and radicals by 0.45 eV (12%, in 17). rev-vdW-DF2 did so by 21% and 13%. In 70 random cases, two searches that were at least as thorough as this one differed by over 0.05 eV in five (by up to 1.2 eV, or about 50%), and in a sixth only one of them found a minimum with the molecule whole. So a lower structure is missed in a few per cent or more. In 25 cases, 1.3 to 2 times the area moved the energy by 0.02 eV on average (1%), and 0.19 at most. On ten metallic faces two more held layers moved CO's and O's energies by 0.06 eV on average (2%), and by 0.13 at most.", "adsorption_energy_eV": {"r²SCAN+rVV10": -0.26, "rev-vdW-DF2": -0.17, "vdW-DF2": -0.18}, "agreement": "The 3 functionals agree on the sign. They span 0.09 eV, or 35% of r²SCAN+rVV10's value.", "in_r²SCAN+rVV10": {"geometry": {"about": "A bond here is a distance within 0.4 Å of the sum of two covalent radii, or 0.3 Å with H.", "binding": "No atom of it is within bonding distance of the surface, and it has no ordinary hydrogen bond.", "pair_that_comes_nearest_to_a_bond_ang": {"adsorbate O to surface Cu": 2.85}, "height_of_its_lowest_O_over_the_outermost_Cu_ang": 2.86, "its_most_changed_bonds_free_and_adsorbed_ang": {"C–O": [[1.172, 1.177]], "C–F": [[1.316, 1.313], [1.316, 1.313]]}, "largest_move_in_the_slab_but_for_H_ang": {"Cu": 0.01}, "shortest_distance_to_its_periodic_images_ang": 7.91}, "parts_of_the_energy_eV": {"straining_the_slab": 0.0, "straining_the_adsorbate": 0.0, "joining_the_two_in_those_shapes": -0.26}, "rVV10's_term_within_the_whole_eV": -0.17, "bader_charges_e": {"net_on_the_adsorbate's_atoms": -0.06}, "dipole_of_the_free_adsorbate_debye": 1.1, "work_function_clean_and_covered_eV": [4.93, 4.66], "d_band_centre_of_the_clean_site_from_the_fermi_level_eV": {"Cu": -2.61}, "vibrations": {"about": "Harmonic and unscaled. The slab is fixed. Modes against the surface are rough, and those under 100 cm⁻¹ aren't listed.", "free_per_cm": [1957, 1219, 964, 773, 617, 582], "adsorbed_per_cm": [1913, 1215, 961, 729, 612, 580], "change_of_zero_point_energy_on_adsorption_eV": 0.0}, "other_relaxed_structures": [{"binding": "Its C is bonded to 1 Cu of the surface; its O is bonded to 2 Cu of the surface.", "closest_bonds": ["adsorbate C (which had bonds to 2 F and 1 O) to surface Cu, 1.98 Å", "adsorbate O (which had bonds to 1 C) to surface Cu, 2.04 Å"], "energy_from_the_same_zero_eV": -0.05}], "structure": {"about": "In Å, from the slab's nearest atom, with z along the outward normal.", "cell_ang": [[10.07, 0.0, 0.0], [-5.035, 8.721, 0.0], [0.0, 0.0, 23.0]], "adsorbate": ["C 1.00 0.54 3.11", "O -0.01 -0.01 2.85", "F 2.17 -0.03 3.28", "F 1.14 1.83 3.29"], "nearest_atoms_of_the_slab": ["Cu 0.00 0.00 0.00", "Cu 2.52 0.00 -0.02", "Cu 1.26 2.18 -0.02", "Cu -1.26 -2.18 -0.02", "Cu 1.26 -2.18 -0.01", "Cu -2.52 0.00 -0.02", "Cu -1.26 2.19 -0.01", "Cu 3.78 2.18 -0.01", "Cu 3.78 -2.18 -0.01", "Cu 0.00 4.36 -0.01"]}}, "as_the_other_functionals_relaxed_it": {"rev-vdW-DF2": {"lattice_longer_by_percent": 1.3, "distance_from_its_O_to_Cu_ang": 3.14}, "vdW-DF2": {"lattice_longer_by_percent": 5.4, "distance_from_its_O_to_Cu_ang": 3.37}}, "orbital_levels_from_the_vacuum_eV": {"about": "An empty level within 1.2 eV of the vacuum is left out.", "r²SCAN+rVV10": {"free_adsorbate": {"highest_filled": -8.92, "lowest_empty": -1.4}}}, "runs_below": "They are those on the slab with its adsorbate, and any that ran out of memory. The references' had like inputs, and are left out with their warnings. The first steps were stopped after six on purpose, which the DFT code can call a failure.", "run_times": ["relaxations with a learned potential, and not DFT (68 atoms): 18 s on one shared H100.", "search for poses with the learned potential PET-MAD-S 1.6.0 and D3 (68 atoms): 715 s on 16 vCPUs (Intel Xeon).", "r²SCAN+rVV10 first steps from several poses in the DFT code, 3 runs (68 atoms): 416 to 760 s each on 8 vCPUs (AMD EPYC).", "r²SCAN+rVV10 relaxation, 3 runs (68 atoms): 241 to 599 s each on 8 vCPUs (AMD EPYC).", "r²SCAN+rVV10 forces at displaced structures, for vibrations, in the DFT code (68 atoms): 1,671 s on 8 vCPUs (AMD EPYC).", "r²SCAN+rVV10 single point, 2 runs (68 atoms): 456 to 652 s each on 8 vCPUs (AMD EPYC).", "rev-vdW-DF2 relaxation (68 atoms): 89 s on 8 vCPUs (AMD EPYC).", "rev-vdW-DF2 single point (68 atoms): 109 s on 16 vCPUs (AMD EPYC).", "vdW-DF2 relaxation (68 atoms): 151 s on 8 vCPUs (AMD EPYC).", "vdW-DF2 single point (68 atoms): 93 s on 16 vCPUs (Intel Xeon)."]}